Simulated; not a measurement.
{"step": "MoF6* → MoF5* + F*", "covered_by": "F*, 20 in the cell, or 14.8 a nm²", "face": "Mo₃Si(110)", "about": "Part of a network of reactions for the thermal atomic layer deposition of Mo3Si on itself. The slab was cut from the crystal at rev-vdW-DF2's lattice (a = 4.891 Å), and is 6.7 Å thick, with its lowest 44% of atoms held and Si outermost. In rev-vdW-DF2 it had the lowest surface energy of 15 endings of 5 low-index faces that aren't polar, each in its smallest cell, at chemical potentials midway between those of the film's equilibria with its two neighbouring solids. In rev-vdW-DF2's tests of this slab with Cl, CO and an adatom, a finer k-mesh than the energies' moved an energy of adsorption by up to 0.008 eV (0.5%), a wider cell (where the site was the same) by 0.005 eV (0.3%), and more held layers by 0.05 eV (3.1%), where the percentages are of those energies' mean size.", "method": "Plane-wave PAW DFT in our DFT code. rev-vdW-DF2 made the structures and vibrations, from starts that learned potentials proposed, and r²SCAN+rVV10, optB88-vdW and RPBE are single points on those structures. optB88-vdW is close kin to rev-vdW-DF2, so their agreement shows little. RPBE has no dispersion, so it binds large fragments too weakly, to the slab and to each other. A star marks what is adsorbed. Energies are electronic, with no zero-point energy unless they say so. PET-MAD ran with D3 dispersion. The slab is Mo48Si24, with its lowest 32 atoms held, in a cell of 1.35 nm² by 27.5 Å, with a dipole correction. Its k-mesh is 2×2 shifted for structures and 3×3 shifted for energies, which are extrapolated from a Gaussian smearing of 0.2 eV. Each energy had a search for lower electronic states. rev-vdW-DF2's also tested for a magnet, and the other methods have spin only where it found one. In a bond or a structure the slab's atoms are marked (s) and the layer's (l), and z is from the slab's highest atom under the layer alone. Atoms count as bonded within 1.22 times the sum of their covalent radii plus 0.1 Å, and hollows of different stacking aren't told apart. Wavenumbers are with the slab held still, so by the reduced mass the stretch of a bond to one of its atoms is too low, by up to about half where that atom is much the lighter. The layer is held still too, so the stretch of a heavy atom's bond to one of its light atoms can be several times too low. The layer's copies are spectators, and whatever the equation names is added to them. Every structure has that same count, which stay whole on the slab but are arranged anew, and its energy is taken against the layer alone, as its own search arranged it, which needn't be the lowest way. What is added can squeeze the spectators into the rest of a small cell, which can cost more than on a wide face at this coverage. Only a metal atom that is added, bare or in a complex, may bond to spectators, and not if one of its ligands is their like. Any other bond to one counts as another species, and so as another step. Whether such a layer would form, or last at a process's temperature, isn't tested here. Each reactant and product is at its lowest found, in a cell of its own with the whole layer. But MoF6* was sought by landing the free molecule, so a lower form may lie behind a barrier. A path may pass through such a form, and the values still count from the given one.", "the_layer_alone_in_rev-vdW-DF2": {"copies_by_their_bonds": {"F to 1 Mo and 1 Si": 13, "F to 1 Si": 7}, "it_rebuilds_the_face": "It moves atoms of the slab by up to about 1.2 Å."}, "search": "The learned potential PET-MAD began 36 scans and 80 guesses with the bonds half made, tried tops in 288 further arrangements of the spectators, and refined the lowest. DFT tried 2 of its lowest paths, and a lower one may exist. Moves between sites, of the spectators too, are taken to be faster than the step.", "known_errors": ["Against 15 barriers of small molecules on Ru, Rh, Ir and NiAl, derived from measurements (three are those of functionals that match molecular beams, one of them RPBE), the mean absolute error was 0.41 eV (46% of the mean size) in rev-vdW-DF2, 0.50 (55%) in r²SCAN+rVV10, 0.35 (39%) in optB88-vdW and 0.16 (18%) in RPBE. On average rev-vdW-DF2 put the 7 from the gas 0.56 eV (77%) too low, the 5 splittings on the surface 0.29 eV (31%) too low and the 3 recombinations 0.28 eV (22%) too high. In rev-vdW-DF2, 29 differences between them of over 0.2 eV (0.87 on average) were 58% off, and 86% had the right sign. So rev-vdW-DF2 missed our pass mark (0.2 eV and 25%, with differences under 50% off and 85% right in sign). RPBE met it. Trends between faces are barely tested. No measured case had a halogen, a precursor or a large ligand, or was on Mo or a silicide.", "In all 26 whole reactions that were checked against tabulated enthalpies (of metal halides, carbonyls and RuO₄), all four methods put the way from the gaseous precursor to the film too far uphill, by a mean 1.6 to 1.9 eV a molecule (47% to 57% of the mean size). Their spread doesn't show this error, and how it's shared among the steps is unknown.", "That check is of clean faces. Among spectators only two values were checked, water's binding among O on Ru and CO's barrier to burning among O on Rh (with 0.44 of a layer, against the measured 0.5), and the mean absolute error was 0.18 eV (20% of the mean size) in rev-vdW-DF2, 0.33 (37%) in r²SCAN+rVV10, 0.18 (21%) in optB88-vdW and 0.27 (30%) in RPBE. These are too few for a pass.", "A lower arrangement may exist. A fragment that is no step's reactant has seldom had such a start.", "Of 161 random states and tops on covered faces, a search twice as long from another seed found one lower by over 0.1 eV for 29 (18%), by 1.12 eV at most, and only a higher one for 25. It found one for 1 of the 2 that had none.", "In 14 random cases with no spin in the narrower cells, VASP's r²SCAN+rVV10 gave the saddles' heights over their two ends within 0.008 eV of this program's on average (1.0% of their mean size), and 0.04 eV at worst."], "outcome": "The top is a saddle that was converged on DFT's forces, with a negative curvature along its mode. DFT relaxations from its two sides gave the structures before and after it. Those could stop at 0.05 eV/Å, so either may be a shelf and no true minimum.", "top_above_the_reactants_eV": {"covered": {"rev-vdW-DF2": 0.57, "r²SCAN+rVV10": 0.29, "optB88-vdW": 0.51, "RPBE": 0.69, "range": "0.40 eV, 78% of their mean size (0.28 eV without RPBE)"}, "clean": {"rev-vdW-DF2": 0.56, "r²SCAN+rVV10": 0.92, "optB88-vdW": 0.66, "RPBE": 1.03}}, "top_above_the_free_molecule_eV": {"covered": {"r²SCAN+rVV10": -0.68, "optB88-vdW": -0.34, "RPBE": 1.14, "signs": "differ, but only by RPBE's"}, "clean": {"rev-vdW-DF2": -1.42, "r²SCAN+rVV10": -1.67, "optB88-vdW": -1.56, "RPBE": -0.22}}, "top_above_the_products_eV": {"covered": {"rev-vdW-DF2": 0.64, "r²SCAN+rVV10": 0.7, "optB88-vdW": 0.66, "RPBE": 0.71, "range": "0.07 eV, 10% of their mean size (0.06 eV without RPBE)"}, "clean": {"rev-vdW-DF2": 1.86, "r²SCAN+rVV10": 2.01, "optB88-vdW": 1.8, "RPBE": 1.8}}, "reaction_energy_eV": {"covered": {"rev-vdW-DF2": -0.07, "r²SCAN+rVV10": -0.41, "optB88-vdW": -0.15, "RPBE": -0.01, "range": "0.40 eV, 250% of their mean size (0.34 eV without RPBE)", "signs": "too near zero to tell"}, "clean": {"rev-vdW-DF2": -1.3, "r²SCAN+rVV10": -1.1, "optB88-vdW": -1.13, "RPBE": -0.77}}, "rise_of_the_top_from_the_clean_face_eV": {"r²SCAN+rVV10": 0.99, "optB88-vdW": 1.22, "RPBE": 1.36, "signs": "agree"}, "rates": {"about": "By transition-state theory, at kT/h over the highest in free energy of the top and the two sides, with no tunnelling, diffusion or count of equivalent paths. Where two fragments meet, a constant is per site, and is to be multiplied by both coverages. The adsorbate's atoms vibrate harmonically on a rigid slab, with imaginary modes and those under 50 cm⁻¹ raised to that, which understates the entropy of what is loosely bound. They leave out the layer's own vibrations and the entropy of its arrangements.", "°C": [200, 300, 400], "forward": {"rev-vdW-DF2_zero_point_change_to_the_top_eV": -0.02, "rev-vdW-DF2_prefactor_over_the_top_at_300_°C_per_s": "2.4e+12", "log10_rate_constant_per_s": {"rev-vdW-DF2": [6.5, 7.5, 8.3], "r²SCAN+rVV10": [9.5, 10.0, 10.4], "optB88-vdW": [7.1, 8.0, 8.7], "RPBE": [5.2, 6.4, 7.3], "range": [4.3, 3.6, 3.1], "range_without_RPBE": [3.0, 2.5, 2.1]}}, "backward": {"rev-vdW-DF2_zero_point_change_to_the_top_eV": -0.01, "rev-vdW-DF2_prefactor_over_the_top_at_300_°C_per_s": "1.5e+12", "log10_rate_constant_per_s": {"rev-vdW-DF2": [5.4, 6.6, 7.4], "r²SCAN+rVV10": [4.8, 6.1, 7.0], "optB88-vdW": [5.2, 6.4, 7.3], "RPBE": [4.7, 6.0, 6.9], "range": [0.7, 0.6, 0.5], "range_without_RPBE": [0.6, 0.5, 0.4]}}, "from_the_gas": {"about": "Of an ideal gas that is trapped at every collision, and then either leaves or takes this step, on 15 sites a nm². It assumes a free way to where the path begins, which may be a ready hole in the layer, so the real chance may be orders of magnitude lower.", "collisions_per_site_and_s_at_10_Pa": [5600.0, 5100.0, 4700.0], "log10_chance_per_collision_if_the_way_in_is_free": {"rev-vdW-DF2": [-3.8, -3.7, -3.5], "r²SCAN+rVV10": [0.0, 0.0, 0.0], "optB88-vdW": [-0.5, -0.9, -1.2], "RPBE": [-16.2, -13.9, -12.2], "range": [16.2, 13.9, 12.2], "range_without_RPBE": [3.8, 3.7, 3.5]}}}, "in_rev-vdW-DF2": {"apart": {"MoF6*": "F to 1 Mo", "MoF5*": "F to 1 Mo", "F*": "F to 1 Mo and 1 Si"}, "along_the_path": {"before": {"eV_against_the_top_on_the_structures_mesh": -0.1, "parting_Mo1–F2_Å": 2.34, "bonded": "F to 1 Si; F to 1 Mo"}, "top": {"eV_against_the_top_on_the_structures_mesh": 0.0, "parting_Mo1–F2_Å": 3.18, "bonded": "F to 1 Si; F to 1 Mo"}, "after": {"eV_against_the_top_on_the_structures_mesh": -0.42, "parting_Mo1–F2_Å": 4.07, "bonded": "F to 1 Mo and 1 Si; F to 1 Mo"}}, "at_the_top": {"bonds_to_the_slab_Å": {"F2–Si(s)": [1.64], "F5–Mo(s)": [2.12]}, "own_bonds_Å": {"Mo1–F3": 1.83, "Mo1–F4": 1.86, "Mo1–F5": 2.1, "Mo1–F6": 1.82, "Mo1–F7": 1.82}, "bader_charge_e": -1.05, "bader_charges_e": {"Mo1": 2.61, "F2": -0.84, "F3": -0.53, "F4": -0.55, "F5": -0.7, "F6": -0.52, "F7": -0.52}, "work_function_eV": {"the_layer_alone": 6.29, "with_it": 6.3}, "moment_of_the_cell_μB": 1.31, "wavenumbers_cm-1": "26 38 63 96 100 106 124 139 154 215 224 228 231 245 261 383 583 655 677 688 704", "to_the_nearest_spectators_Å": ["F2–F(l) 2.43", "F2–F(l) 2.59", "F3–F(l) 2.59"], "structure_Å": "Mo1 0.00 0.00 2.82; F2 -2.18 1.32 0.91; F3 0.19 1.81 2.64; F4 -0.01 0.16 4.67; F5 0.08 -0.21 0.73; F6 1.57 -0.93 2.87; F7 -1.69 -0.68 2.85; Si(s) -2.40 0.53 -0.52; Mo(s) 0.00 -0.44 -1.38; F(l) -2.54 -0.98 0.21; F(l) -1.34 3.70 0.38; F(l) 0.80 2.33 0.18"}}, "notes": ["MoF5* is bound differently on the clean face (Mo to 3 Mo and 3 Si; F to 1 Mo; F to 1 Si (×3)), so the two faces' values are of unlike states.", "The two faces' tops are bound in unlike ways, so their difference includes a change of path.", "In RPBE the reactant lies above the free molecule at this structure, so barriers and rates from that state mean little there."], "doubts": ["The barrier to getting through the layer from the gas has no estimate here, and may be what limits this step.", "Some of these results are doubtful; see the notes after them."], "notes_on_the_results": {"doubts": ["MoF6*, with the layer, moves an atom of the slab by about 1.28 Å, so it doesn't simply lie on the face as that was cut.", "MoF5*, with the layer, moves an atom of the slab by about 1.15 Å, so it doesn't simply lie on the face as that was cut.", "In rev-vdW-DF2 1 of 6 starts of MoF5* didn't stay as they were. The lowest of those became MoF4* + F*, 1.02 eV above the given state, which may be short-lived.", "In rev-vdW-DF2 1 of 4 starts of MoF5* on the clean face didn't stay as they were. The lowest of those became MoF4* + F*, 0.06 eV above the given state, which may be short-lived.", "F*, with the layer, moves an atom of the slab by about 1.13 Å, so it doesn't simply lie on the face as that was cut.", "On a rigid slab the saddle has no imaginary mode, so its lowest one is left out of the rates.", "The top, with the layer, moves an atom of the slab by about 1.53 Å, so it doesn't simply lie on the face as that was cut."]}, "run_times": ["a search for a fragment's layers with the learned potential PET-MAD (104 atoms): 5,550 s on 16 vCPUs (AMD EPYC).", "anneals by molecular dynamics, and relaxations with a learned potential, and not DFT (92 atoms): 136 s on one shared H100.", "relaxations with a learned potential, and not DFT (92 atoms): 2 s on one shared H100.", "rev-vdW-DF2 relaxation of a slab in our DFT code, 5 runs (92 atoms): 102 to 449 s each on 16 vCPUs (AMD EPYC, Intel Xeon).", "rev-vdW-DF2 single point on a slab in our DFT code, with a search for lower electronic states, 4 runs (92 to 99 atoms): 38 to 755 s each on 16 vCPUs (AMD EPYC, Intel Xeon).", "a search for a fragment's poses with the learned potential PET-MAD (79 atoms): 708 s on 16 vCPUs (AMD EPYC).", "a search for a step's saddles with the learned potential PET-MAD, 2 runs (79 to 99 atoms): 2,079 to 6,139 s each on 16 vCPUs (AMD EPYC, Intel Xeon).", "a search for a fragment's poses among spectators with the learned potential PET-MAD (99 atoms): 1,013 s on 16 vCPUs (Intel Xeon).", "rev-vdW-DF2 search for a saddle and its ends in our DFT code, with the learned potential PET-MAD choosing the steps (99 atoms): 16,352 s on 16 vCPUs (Intel Xeon).", "r²SCAN+rVV10 single point on a slab in our DFT code, with a search for lower electronic states, 2 runs (92 to 99 atoms): 792 to 981 s each on 16 vCPUs (Intel Xeon).", "optB88-vdW single point on a slab in our DFT code, with a search for lower electronic states, 2 runs (92 to 99 atoms): 91 to 403 s each on 16 vCPUs (AMD EPYC, Intel Xeon).", "RPBE single point on a slab in our DFT code, with a search for lower electronic states, 2 runs (92 to 99 atoms): 59 to 460 s each on 16 vCPUs (Intel Xeon).", "rev-vdW-DF2 force constants of an adsorbate by finite differences in our DFT code, 2 runs (99 atoms): 978 to 2,282 s each on 16 vCPUs (Intel Xeon)."]}